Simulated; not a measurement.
{"formula": "MgScAlS4", "space_group": "Imma", "property": "band gap under pressure", "method": {"name": "r²SCAN, from cells of slightly less and more volume with the shape and atoms relaxed, at 0 K", "program": "dft", "known_error": "In our tests of r²SCAN on nine mostly stiff crystals without moments, the gap's dE/d ln V was on average 1.0 eV from the measured one and its dE/dP 7 meV per GPa, though a soft crystal's error per GPa can be many times that."}, "notes": ["The remaining notes are on the crystal's structure and ground state.", "The gap in r²SCAN is typically 20 to 30% too narrow, by our tests."], "caution": "Some of these results are doubtful; see the notes after them.", "values": {"gap_slope_with_pressure_meV_per_GPa": -3.7, "gap_slope_with_log_volume_eV": 0.32, "least_direct_gap_slope_with_log_volume_eV": 0.32, "hydrostatic_bulk_modulus_GPa": 85.2}, "structure": {"cell": {"a": 7.319, "b": 7.353, "c": 10.398}, "sites": [["Mg", "4c", 0.25, 0.25, 0.25], ["Sc", "4a", 0, 0, 0], ["Al", "4e", 0, 0.25, 0.6321], ["S", "8h", 0, 0.0058, 0.2465], ["S", "8i", 0.2475, 0.25, 0.0002]], "relaxed_in": "r²SCAN", "starting_structure": "a calculated one from the Alexandria database"}, "ground_state": {"method": "r²SCAN", "program": "dft", "energy_above_hull_meV_per_atom": 30, "band_gap_eV": 1.48, "magnetic_order": "none"}, "notes_on_the_results": {"notes": ["With 2% less and more volume (steps of 0.02 in ln V), and the shape and atoms relaxed, the pressure changes by +1.77 and −1.64 GPa, which is a bulk modulus of 85.2 GPa. Each 1% of volume changes a by 0.33%, b by 0.33% and c by 0.34%.", "The r²SCAN gap changes by −9 meV when squeezed and by +4 meV when stretched, so dE/d ln V is 0.32 eV and dE/dP is −3.7 meV per GPa. The two sides differ, so that slope is rough.", "The gap stays direct, so the least direct gap has nearly the same slope.", "A slope of under 1 eV in the volume is within the method's error, so even its sign is unsure."]}, "run_times": {"this_property": ["r²SCAN relaxation in a fixed cell, 8 runs (14 atoms, 5×5×5 k-mesh): from 8 s (2 steps) to 14 s (4 steps) on 16 vCPUs (AMD EPYC), summing to 86 s.", "r²SCAN single point with band energies, 3 runs (14 atoms, bands at 18 k-points): from 11 s (48 k-points) to 11 s (3×3×3 k-mesh) on 4 vCPUs (AMD EPYC), summing to 33 s.", "Together these used 25 vCPU-minutes."]}}